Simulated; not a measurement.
{"formula": "Al2O3", "space_group": "R-3c", "property": "phonon-limited carrier mobility", "of": {"carriers": "holes"}, "method": {"name": "Iterated Boltzmann equation with all phonons and electron–phonon matrix elements in PBEsol at the structure given, dipoles and quadrupoles included, on bands that our own script fitted to HSE06's, with spin–orbit coupling in the bands but not in the permittivities", "program": "ABINIT 10.8.3, and our DFT code for HSE06's bands", "known_error": "It leaves out defects, dopants, polarons and two-phonon scattering, and our tests, in which ten mobilities came out 0.7 to 3.2 times those measured, had no carriers as heavy as these."}, "notes": ["The conductivity mass is the harmonic mean over three axes.", "Values without an axis are means over directions.", "The acoustic phonons' share is that of the resistivity's mean over directions, on the coarser mesh of wavevectors.", "The remaining notes are on the crystal's structure and ground state.", "The gap in r²SCAN is typically 20 to 30% too narrow, by our tests."], "caution": "Some of these results are doubtful; see the notes after them.", "values": {"drift_mobility_300K_cm2_per_V_s": 10, "drift_mobility_by_axis_300K_cm2_per_V_s": {"a": 8.0, "c": 15}, "weighted_mobility_300K_cm2_per_V_s": 98, "diffusion_coefficient_300K_cm2_per_s": 0.26, "momentum_relaxation_time_300K_fs": 20, "acoustic_branches_share_of_resistance_to_nearest_5_percent": 15, "conductivity_mass_300K_in_electron_masses": 3.5, "conductivity_mass_by_axis_300K_in_electron_masses": {"a": 4.4, "c": 2.5}, "density_of_states_mass_of_all_valleys_300K_in_electron_masses": 4.5, "effective_density_of_states_300K_1e19_per_cm3": 24, "modelled_seebeck_coefficient_at_1e18_per_cm3_300K_microvolt_per_K": 670, "modelled_highest_power_factor_300K_microwatt_per_cm_K2": 17, "electronic_permittivity": 3.0, "static_permittivity": 9.5, "highest_phonon_energy_meV": 113}, "structure": {"cell": {"a": 4.759, "c": 12.995}, "sites": [["Al", "12c", 0, 0, 0.1481], ["O", "18e", 0.3064, 0, 0.25]], "relaxed_in": "r²SCAN", "starting_structure": "a measured one from the Crystallography Open Database"}, "measured": ["The measured static permittivity is 11.59, along c, at 300 K, by the method of substitution, on a single crystal (Fontanella et al., Journal of Applied Physics, 1974).", "The measured static permittivity is 9.39, in the basal plane, at 300 K, by the method of substitution, on a single crystal (Fontanella et al., Journal of Applied Physics, 1974).", "The measured electronic permittivity is 3.04, along c, at room temperature, by spectroscopic ellipsometry, on a single crystal (Hilfiker et al., arXiv:2101.06595, 2021).", "The measured electronic permittivity is 3.07, in the basal plane, at room temperature, by spectroscopic ellipsometry, on a single crystal (Hilfiker et al., arXiv:2101.06595, 2021).", "A static permittivity can change greatly with temperature where a phonon is soft."], "ground_state": {"method": "r²SCAN", "program": "our DFT code", "energy_above_hull_meV_per_atom": 0, "magnetic_order": "none"}, "notes_on_the_results": {"notes": ["The holes lie in one valley at Γ. The band's next maximum is 0.32 eV further from the gap, in three valleys at the zone-boundary point k = (0, 0.5, 1) in the cell's reciprocal vectors. The band nearest the gap holds 85% of the holes, and the next bands hold the rest.", "The permittivities are PBEsol's, with its gap widened by 1.93 eV, as much as HSE06 widens it between PBEsol's edges. 1/ε∞ − 1/ε₀, together with the polar phonons' energy, sets how strongly those of long wavelength scatter. At shorter wavelengths the scattering keeps more of PBEsol's own screening.", "The Seebeck coefficient and the power factor are from a model with these carriers alone, in which the conductivity is a power of the energy, fitted to the Boltzmann equation's solution. The power factor is the highest within the doping that the model covers, at about 5 × 10²⁰ per cm³. The model leaves out scattering by dopants, screening by their carriers, and phonon drag. In our tests on 19 samples of seven crystals, within the doping that it covers, it gave 0.3 to 1.4 times the measured Seebeck coefficients, and typically 0.8 times. It gave 1.2 to 6 times four measured power factors. Whether a crystal with so wide a gap can be doped that far isn't calculated. With a third as many wavevectors the power factor is 13% higher.", "With PBEsol's own bands (conductivity mass 3.9 mₑ) and electronic permittivity (3.2), the mobility would be about 0.75 times as high. With a third as many wavevectors for the carriers, the mobility changes by under 2%. That is for the mean. The coarser mesh gives 7.5 in the basal plane and 15 along c.", "The holes are so heavy that they may be trapped as polarons and hop. Their mobility would then be far lower than this."]}, "run_times": {"this_property": ["ABINIT, PBEsol search for band valleys with its ground state (10 atoms, bands with spin–orbit coupling): 15 min on 32 vCPUs (AMD EPYC).", "ABINIT, PBEsol DFPT electron–phonon coupling with its ground state and iterative Boltzmann mobilities (10 atoms, 4×4×4 q-mesh, k-meshes up to 18×18×18 near the band edge, bands with spin–orbit coupling): 4.7 h on 60 vCPUs (Intel Xeon)."]}}